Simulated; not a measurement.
{"formula": "Pd13Se2", "space_group": "P-1", "property": "relaxed structure and formation energy", "method": {"name": "r²SCAN", "program": "dft", "known_error": "On alloys and other crystals with few anions or none in our tests, it missed measured formation enthalpies by 0.05 eV per atom and volumes by 1.5% on average. Its competing phases and elements may have used any of our builds. Put on one zero, their energies agreed within 0.13 meV per atom in nine of ten, but about one magnetic run in fifty ended in another state."}, "notes": ["A learned potential took the relaxation's first steps, and DFT finished it. No distortion of lower symmetry was looked for, except any that an order of spins or orbitals brings, so the crystal may be unstable against one.", "The hull is built from a list of measured and predicted phases of these elements, in the same method. Most of those were relaxed by a learned potential and then loosely by DFT, which in a few left the potential's cell as it was.", "In our tests the cohesive energies of 22 transition metals missed by 0.4 eV per atom on average, and a compound carries its elements' errors in proportion.", "The states at the Fermi level are averaged over about 0.1 eV.", "A label such as Pd1 counts that element's sites, in the structure's order.", "The formation energy is relative to fcc Pd (ferromagnetic in r²SCAN, unlike the real metal; the moments lower that metal by about 10 meV per Pd atom) and trigonal Se.", "Our list of phases has no other structure of this formula, so none was compared."], "structure": {"cell": {"a": 4.947, "b": 6.478, "c": 7.861, "alpha": 69.96, "beta": 79.37, "gamma": 81.99}, "sites": [["Pd", "1a", 0, 0, 0], ["Pd", "2i", 0.0363, 0.4227, 0.7149], ["Pd", "2i", 0.2357, 0.1925, 0.1985], ["Pd", "2i", 0.2512, 0.5955, 0.9392], ["Pd", "2i", 0.2732, 0.0014, 0.6627], ["Pd", "2i", 0.4552, 0.3752, 0.4007], ["Pd", "2i", 0.4836, 0.7934, 0.1352], ["Se", "2i", 0.1855, 0.8016, 0.4124]], "relaxed_in": "r²SCAN", "before_relaxation": {"source": "a calculated one from the Alexandria database", "space_group": "P-1", "cell": {"a": 4.988, "b": 6.53, "c": 7.932, "alpha": 70.21, "beta": 78.69, "gamma": 81.92}, "sites": [["Pd", "1a", 0, 0, 0], ["Pd", "2i", 0.0412, 0.4207, 0.714], ["Pd", "2i", 0.2321, 0.1924, 0.1998], ["Pd", "2i", 0.2524, 0.5966, 0.9392], ["Pd", "2i", 0.2777, 0.0002, 0.6608], ["Pd", "2i", 0.4499, 0.3785, 0.3998], ["Pd", "2i", 0.4821, 0.7951, 0.1362], ["Se", "2i", 0.1822, 0.8, 0.4191]]}}, "values": {"formation_energy_eV_per_atom": -0.077, "energy_above_hull_meV_per_atom": 39, "cohesive_energy_eV_per_atom": 3.97, "band_gap_eV": 0.0, "states_at_fermi_level_per_eV_per_atom": 0.81, "unenhanced_sommerfeld_coefficient_mJ_per_K2_per_mol_of_atoms": 1.92, "density_g_per_cm3": 11.04, "volume_Å3_per_atom": 15.45, "magnetic_order": "none", "dimensions_of_bonding": 3, "is_polar": false, "nearest_neighbours_Å": {"Pd–Se": 2.41, "Pd–Pd": 2.71}, "neighbours": {"Pd1": "12 Pd at 2.74 to 2.90 Å", "Pd2": "2 Se at 2.48 and 2.84 Å and 10 Pd at 2.75 to 2.99 Å", "Pd3": "2 Se at 2.53 and 3.38 Å and 10 Pd at 2.71 to 2.91 Å", "Pd4": "12 Pd at 2.71 to 2.91 Å [cuboctahedron]", "Pd5": "3 Se (1 at 2.51, 1 at 2.82 and 1 at 3.00 Å) and 9 Pd at 2.72 to 3.08 Å", "Pd6": "2 Se at 2.42 and 2.92 Å and 9 Pd at 2.72 to 2.99 Å [1 more Se at 3.41 Å]", "Pd7": "1 Se at 2.41 Å and 11 Pd at 2.71 to 2.95 Å", "Se": "12 Pd at 2.41 to 3.41 Å"}, "lowest_mixture_of_other_formulas": [{"formula": "Pd4Se", "space_group": "P-42_1c", "share_of_atoms": 0.667, "formation_energy_eV_per_atom": -0.174, "structure_is_from": "the Materials Project"}, {"formula": "Pd", "share_of_atoms": 0.333}], "energy_above_that_mixture_meV_per_atom": 39}, "notes_on_the_results": {"notes": ["Through their 1 to 3 Se, Pd2, Pd3 and Pd5 to Pd7 each share edges with 0 to 4 Pd, and corners with 9 to 19 Pd (Pd–Se–Pd 55 to 179°).", "The relaxed crystal is itself among the listed phases, one from Alexandria.", "No lower state came from starting with parallel or opposed spins."]}, "run_times": {"relaxation_and_ground_state": ["The learned potential PET-MAD, first guess at the structure, which DFT may not use (15 atoms): 15 s on 4 vCPUs (Intel Xeon).", "r²SCAN single point, 21 runs: from 12 s (15 atoms, 168 k-points, light settings) to 62 s (30 atoms, 80 k-points, spin-polarised, light settings) on 16 vCPUs (AMD EPYC), summing to 11 min.", "r²SCAN relaxation (15 atoms, 192 k-points, 6 steps): 40 s on 16 vCPUs (AMD EPYC).", "r²SCAN single point with band energies (15 atoms, 216 k-points, bands at 504 k-points): 59 s on 16 vCPUs (AMD EPYC).", "Together these used 3.4 vCPU-hours."]}}